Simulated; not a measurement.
{"formula": "Pt7InSi2", "space_group": "I4/mmm", "property": "orbital make-up of the electronic states", "method": {"name": "r²SCAN, with Löwdin's projections of the states", "program": "our DFT code", "known_error": "In our tests on 61 crystals, our DFT code and VASP agreed within 0.05 eV on a centre and 1 point on a share nine times in ten, but another choice of orbitals often changes a share by 10 to 60% of itself, and typically moves a centre by 0.1 eV, or by 0.3 for an early metal's d and 0.7 for a metal's p."}, "notes": ["Our DFT code projects the states on free atoms' orbitals, made orthogonal by Löwdin's method, and our own script averages over energy, so counts and shares are approximate.", "A shell's centre is the mean energy of the middle 80% of its filled states, over all its element's atoms, and its marks are the means around their 10% and 90% points. Its count includes its share of the bonds, so a formally empty shell has one too.", "Energies are from the Fermi level, and states are counted down to −12 eV, or −17 for In 5s, In 5p and Si 3p. A shell may have gaps between its marks, so its centre is a mean and needn't be a level. Weight in a distant band can pull a mark far out, and the centre too.", "Densities of states are of both spins, and are converged to about 5%, except beside narrow peaks and in dips. Those at the Fermi level are averaged over about 0.1 eV, so beside a steep edge they take in its tail.", "The rest of the states lies in shells that aren't named, such as most elements' outer s, or in no orbital, as between the atoms. Most metals' empty p shells aren't projected on, so their neighbours' counts and shares take in part of that weight.", "These states are calculated without spin–orbit coupling, which would split In 5p and Pt 5d."], "structure": {"cell": {"a": 3.992, "c": 19.751}, "sites": [["Pt", "2a", 0, 0, 0], ["Pt", "4d", 0, 0.5, 0.25], ["Pt", "8g", 0, 0.5, 0.1058], ["In", "2b", 0, 0, 0.5], ["Si", "4e", 0, 0, 0.1752]], "relaxed_in": "r²SCAN", "starting_structure": "a calculated one from the Alexandria database"}, "values": {"filled_shells": {"Pt 5d": {"electrons_per_atom": 9.0, "centre_eV": -3.67, "lower_mark_eV": -6.3, "upper_mark_eV": -1.4}, "In 5s": {"electrons_per_atom": 1.1, "centre_eV": -6.74, "lower_mark_eV": -8.9, "upper_mark_eV": -1.1}, "In 5p": {"electrons_per_atom": 2.1, "centre_eV": -4.58, "lower_mark_eV": -7.6, "upper_mark_eV": -1.3}, "Si 3p": {"electrons_per_atom": 2.8, "centre_eV": -5.47, "lower_mark_eV": -7.7, "upper_mark_eV": -1.5}}, "states_at_the_fermi_level_per_eV_per_atom": 0.28, "mean_states_per_eV_per_atom_in_ranges_from_the_fermi_level": {"−1.5 to 0 eV": 0.53, "−0.3 to 0 eV": 0.33, "0 to 0.3 eV": 0.29, "0 to 1.5 eV": 0.3}, "shares_at_the_fermi_level_percent": {"Pt 5d": 58, "Si 3p": 13, "In 5p": 6, "In 5s": 2, "the rest": 21}, "states_at_the_fermi_level_per_eV_per_atom_of_its_element": {"Pt 5d": 0.23, "In 5s": 0.06, "In 5p": 0.18, "Si 3p": 0.18}}, "ground_state": {"method": "r²SCAN", "program": "our DFT code", "energy_above_hull_meV_per_atom": 0, "magnetic_order": "none"}, "notes_on_the_results": {"notes": ["Within 1.5 eV of the Fermi level the density of states, per eV and atom and averaged over about 0.1 eV, is highest (0.93) at the lower end of that range. Within 1.5 eV of the Fermi level it is lowest (0.23) at +0.70 eV."]}, "run_times": {"this_property": ["Our DFT code, r²SCAN single point with density of states (10 atoms, 9×9×9 k-mesh, 17×17×17 k-mesh for the density of states): 31 s on 16 vCPUs (AMD EPYC)."]}}